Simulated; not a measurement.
{"guest": "Ag", "face": "Pd(100)", "about": "Ag in place of Pd, from the face inwards. That bears on whether it gathers at the face of a growing film of Pd, or is buried in it.", "method": "Plane-wave PAW DFT in VASP 6.6.1, with its usual datasets at 450 eV. rev-vdW-DF2 made the structures, from the proposals of the learned potential PET-MAD. RPBE, BEEF-vdW and r²SCAN+rVV10 are single points on those, with all lengths scaled to each one's own lattice. The face is an ideal one, in a small cell with no other defect, and energies are electronic unless they say otherwise. The slab is Pd48, 9.7 Å thick with its lowest 16 atoms held, in a cell of 0.61 nm² by 23.3 Å. Its k-mesh is 3×3 for structures and 5×5 for energies, which are extrapolated from a Gaussian smearing of 0.2 eV, and have a dipole correction. The slab's runs have no spin, and each state was tested for a magnet from one start in rev-vdW-DF2. Against rev-vdW-DF2's, lengths are +1.8% in RPBE, +1.8% in BEEF-vdW, -0.3% in r²SCAN+rVV10. The guest is counted from solid Ag, and the atom that it replaces from solid Pd.", "search": "One Pd atom was replaced in each of 3 of its planes. At each site, PET-MAD relaxed 32 starts up to 1.5 Å off the site, and DFT the lowest one or two that stayed within 2.4 Å of it and left the other atoms on theirs. Any structure in which whole planes of the film had slid was set aside, even if lower, since these values are for the unfaulted film. The guest may be lower between the atoms, on top of the face, or where a neighbour has filled the site, none of which is sought here, and nor is any barrier.", "known_errors": ["Our check against measurements, mostly quoted ones, had only lone atoms in pure metals, with no halogen and only two on a lattice site. It added the interstitials' zero-point energies. For the deepest H's energy against the enthalpy of solution in the bulk, in 14 cases (H), rev-vdW-DF2 was off by a mean 0.11 eV (24% of their mean size), and by 21% in the changes between them, which met our mark. The first figure is 42% in RPBE, 52% in BEEF-vdW and 23% in r²SCAN+rVV10. For the face's state against the deepest, beside the enthalpy of segregation, in 15 cases (C, S, Si and H), rev-vdW-DF2 was off by a mean 0.29 eV (23% of their mean size), and by 56% in the changes between them, which missed our mark. The first figure is 25% in RPBE, 25% in BEEF-vdW and 30% in r²SCAN+rVV10. Those on a lattice site were off by 0.70 eV (50%) and 0.75 eV (79%), against measurements that we had marked beforehand as weak.", "In random samples, the differences between a case's states and tops moved by a mean 0.01 eV (1% of their mean size) and at most 0.10 eV, in 174 cases, with two more k-points each way in rev-vdW-DF2. Lone atoms' formation energies then moved by a mean 0.01 eV (1% of their mean size) and at most 0.14 eV, in 171 cases. The Bader charges' grid wasn't tested.", "Our DFT code, a second code with its own datasets, differed on the energies between states and tops by a mean 0.02 eV (1% of their mean size) and at most 0.14 eV, in 122 cases, and in r²SCAN+rVV10 by a mean 0.02 eV (1% of their mean size) and at most 0.15 eV, in 122 cases. It didn't repeat the formation energies.", "On lattice sites, a larger slab moved those differences in rev-vdW-DF2 by a mean 0.11 eV (13% of their mean size) and at most 0.53 eV, in 18 cases, and the formation energies by a mean 0.09 eV (5% of their mean size) and at most 0.59 eV, in 20 cases.", "Between the atoms, a larger slab moved those differences in rev-vdW-DF2 by a mean 0.08 eV (4% of their mean size) and at most 0.37 eV, in 9 cases, and the formation energies by a mean 0.05 eV (4% of their mean size) and at most 0.20 eV, in 9 cases.", "With three times the starts, on the same potential, 1 of 119 states and 1 of 15 tops were new or over 0.05 eV lower."], "sites": [{"site_under_the_outermost_atoms_Å": 0.0, "the_guest_lies": "in the site", "formation_energy_eV": {"rev-vdW-DF2": -0.4, "RPBE": -0.37, "BEEF-vdW": -0.4, "r²SCAN+rVV10": -0.42, "range": "0.05 eV, 13% of their mean size", "signs": "agree"}, "energy_over_that_at_3.9_Å_eV": {"rev-vdW-DF2": -0.39, "RPBE": -0.36, "BEEF-vdW": -0.34, "r²SCAN+rVV10": -0.37, "range": "0.05 eV, 14% of their mean size", "signs": "agree"}, "in_rev-vdW-DF2": {"move_off_the_site_Å": 0.2, "height_over_the_clean_face's_outermost_atoms_Å": 0.2, "nearest_neighbours_Å": {"Pd": [2.82, 2.82, 2.82, 2.82, 2.86, 2.86, 2.86, 2.86]}, "bader_charge_e": 0.11, "largest_move_of_a_film_atom_Å": 0.05, "it_and_its_neighbours_Å": "Ag 0.00 0.00 0.20; Pd 1.99 1.99 0.00; Pd 1.99 -1.99 0.00; Pd -1.99 1.99 0.00; Pd -1.99 -1.99 0.00; Pd 0.00 1.94 -1.90; Pd 0.00 -1.94 -1.90; Pd -1.94 0.00 -1.90; Pd 1.94 0.00 -1.90"}}, {"site_under_the_outermost_atoms_Å": 1.9, "the_guest_lies": "in the site", "formation_energy_eV": {"rev-vdW-DF2": -0.04, "RPBE": -0.04, "BEEF-vdW": -0.1, "r²SCAN+rVV10": -0.09, "range": "0.06 eV, of values near zero", "signs": "agree"}, "energy_over_that_at_3.9_Å_eV": {"rev-vdW-DF2": -0.03, "RPBE": -0.03, "BEEF-vdW": -0.03, "r²SCAN+rVV10": -0.04, "range": "0.01 eV, of values near zero", "signs": "too near zero to tell"}, "in_rev-vdW-DF2": {"move_off_the_site_Å": 0.03, "height_over_the_clean_face's_outermost_atoms_Å": -1.9, "nearest_neighbours_Å": {"Pd": [2.77, 2.77, 2.77, 2.77, 2.77, 2.77, 2.77, 2.77, 2.79, 2.79, 2.79, 2.79]}, "bader_charge_e": 0.14, "largest_move_of_a_film_atom_Å": 0.05, "it_and_its_neighbours_Å": "Ag 0.00 0.00 -1.90; Pd 1.96 -1.96 -1.91; Pd 1.96 1.96 -1.91; Pd -1.96 1.96 -1.91; Pd -1.96 -1.96 -1.91; Pd 0.00 1.97 0.04; Pd 1.97 0.00 0.04; Pd -1.97 0.00 0.04; Pd 0.00 -1.97 0.04; Pd -1.96 0.00 -3.88; Pd 0.00 -1.96 -3.88; Pd 1.96 0.00 -3.88; Pd 0.00 1.96 -3.88"}}, {"site_under_the_outermost_atoms_Å": 3.9, "the_guest_lies": "in the site", "formation_energy_eV": {"rev-vdW-DF2": -0.01, "RPBE": -0.02, "BEEF-vdW": -0.06, "r²SCAN+rVV10": -0.06, "range": "0.05 eV, of values near zero", "signs": "too near zero to tell"}, "in_rev-vdW-DF2": {"move_off_the_site_Å": 0.01, "height_over_the_clean_face's_outermost_atoms_Å": -3.87, "nearest_neighbours_Å": {"Pd": [2.78, 2.78, 2.78, 2.78, 2.78, 2.78, 2.78, 2.78, 2.78, 2.78, 2.78, 2.78]}, "bader_charge_e": 0.12, "largest_move_of_a_film_atom_Å": 0.05, "it_and_its_neighbours_Å": "Ag 0.00 0.00 -3.87; Pd -1.96 -1.96 -3.86; Pd -1.96 1.96 -3.86; Pd 1.96 -1.96 -3.86; Pd 1.96 1.96 -3.86; Pd 0.00 -1.96 -5.84; Pd 0.00 1.96 -5.84; Pd 1.96 0.00 -1.90; Pd 1.96 0.00 -5.84; Pd -1.96 0.00 -5.84; Pd -1.96 0.00 -1.90; Pd 0.00 1.96 -1.90; Pd 0.00 -1.96 -1.89"}}], "run_times": ["rev-vdW-DF2 single points on a crystal at several volumes in VASP, 2 runs (1 atoms): 347 to 374 s each on 16 vCPUs (AMD EPYC).", "RPBE single points on a crystal at several volumes in VASP, 2 runs (1 atoms): 25 to 27 s each on 16 vCPUs (AMD EPYC).", "BEEF-vdW single points on a crystal at several volumes in VASP, 2 runs (1 atoms): 225 to 414 s each on 16 vCPUs (AMD EPYC, Intel Xeon).", "r²SCAN+rVV10 single points on a crystal at several volumes in VASP, 2 runs (1 atoms): 84 to 118 s each on 16 vCPUs (AMD EPYC).", "a search with the learned potential PET-MAD, 4 runs (48 atoms): 33 to 54 s each on 16 vCPUs (AMD EPYC, Intel Xeon).", "rev-vdW-DF2 relaxation of a slab in VASP, with the learned potential PET-MAD choosing the steps, 5 runs (48 atoms): 407 to 656 s each on 16 vCPUs (AMD EPYC).", "rev-vdW-DF2 single point on a slab in VASP, with Bader's charges by critic2, 4 runs (48 atoms): 428 to 657 s each on 16 vCPUs (AMD EPYC, Intel Xeon).", "RPBE, BEEF-vdW and r²SCAN+rVV10 single points on a slab in VASP, 4 runs (48 atoms): 2,244 to 2,995 s each on 16 vCPUs (AMD EPYC, Intel Xeon).", "rev-vdW-DF2 test for spin in VASP, 4 runs (48 atoms): 744 to 1,910 s each on 16 vCPUs (AMD EPYC, Intel Xeon)."]}